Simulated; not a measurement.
{"formula": "NaNiZr2F11", "space_group": "C2/m", "property": "band gap and magnetic moments under pressure", "method": {"name": "r²SCAN+U (U = 2.4 eV on Ni), from cells of slightly less and more volume with the shape and atoms relaxed, at 0 K", "program": "dft", "known_error": "In our tests of r²SCAN on nine mostly stiff crystals without moments, the gap's dE/d ln V was on average 1.0 eV from the measured one and its dE/dP 7 meV per GPa, though a soft crystal's error per GPa can be many times that, and those tests say nothing of a magnet's slopes."}, "notes": ["The remaining notes are on the crystal's structure and ground state.", "In our tests on five chlorides and bromides, the gap in r²SCAN with a U was up to 1.5 eV too narrow. We have tested no fluoride, whose gap may be several eV too narrow.", "r²SCAN+U can choose the wrong magnetic order, or give one to a crystal that really has none."], "caution": "Some of these results are doubtful; see the notes after them.", "values": {"gap_slope_with_pressure_meV_per_GPa": null, "gap_slope_with_log_volume_eV": null, "least_direct_gap_slope_with_log_volume_eV": null, "log_moment_slope_with_log_volume": null, "hydrostatic_bulk_modulus_GPa": null}, "structure": {"cell": {"a": 9.087, "b": 6.686, "c": 7.756, "beta": 116.34}, "sites": [["Na", "2a", 0, 0, 0], ["Ni", "2c", 0, 0, 0.5], ["Zr", "4i", 0.4926, 0, 0.7631], ["F", "2d", 0, 0.5, 0.5], ["F", "4g", 0, 0.3271, 0], ["F", "4i", 0.2443, 0, 0.6497], ["F", "4i", 0.2677, 0, 0.1076], ["F", "8j", 0.0174, 0.203, 0.3145]], "relaxed_in": "r²SCAN+U (U = 2.4 eV on Ni)", "starting_structure": "a measured one from the Crystallography Open Database"}, "ground_state": {"method": "r²SCAN+U", "program": "dft", "energy_above_hull_meV_per_atom": 8, "band_gap_eV": 5.48, "magnetic_order": "antiferromagnetic"}, "notes_on_the_results": {"notes": ["Under pressure the cell's shape doesn't follow smoothly, so the numbers that follow may be far off, and don't count as results. With 2% less and more volume (steps of 0.02 in ln V), and the shape and atoms relaxed, in the same magnetic order, the pressure changes by +0.45 and −1.83 GPa, which is a bulk modulus of 57.0 GPa. Each 1% of volume changes a by 0.41%, b by 0.40% and c by 0.14%, and the angles too. The r²SCAN+U gap changes by +10 meV when squeezed and by −33 meV when stretched. Those make no single slope. The squeezed side alone gives a dE/d ln V of −0.49 eV and the stretched side −1.63, and neither counts as a result. The least direct gap changes by +10 meV when squeezed and by −33 meV when stretched. Those make no single slope. The squeezed side alone gives a dE/d ln V of −0.50 eV and the stretched side −1.64, and neither counts as a result. The integral of the spin density's size, which is 0.14 μB per atom, changes by +0.05% when squeezed and by −0.05% when stretched, so d ln m/d ln V is −0.03.", "Its elastic constants didn't settle whether the structure is mechanically stable, and these results are for it with its symmetry kept."]}, "run_times": {"this_property": ["r²SCAN+U relaxation in a fixed cell, 11 runs (30 atoms, 105 k-points, spin-polarised): from 61 s (2 steps) to 4.7 min (8 steps) on 16 vCPUs (AMD EPYC), summing to 32 min.", "r²SCAN+U single point with band energies, 3 runs (30 atoms, 105 k-points, bands at 78 k-points, spin-polarised): 51 to 66 s each on 16 vCPUs (AMD EPYC), summing to 3.0 min.", "Together these used 9.2 vCPU-hours."]}}